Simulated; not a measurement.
{"formula": "YVO4", "space_group": "Cmcm", "property": "phonon spectrum", "method": {"name": "harmonic phonons by finite displacements in r²SCAN", "program": "Our DFT code for the forces and phonopy 4.13 for the dynamical matrices, with our own scripts for the force constants, their interpolation and the sums", "known_error": "In our tests of r²SCAN, 11 of 136 crystals with a measured structure had an imaginary mode, and in 7 crystals whose lowest mode was at 20i to 73i cm⁻¹, VASP's lay within 9 cm⁻¹ of it. Those tests had phonopy's usual interpolation, and not this one, which hasn't been tested against measurement. It's least sure for the softest sound waves, which it can make too stiff or too soft, above all in layers, chains or molecules."}, "notes": ["The force constants are from frozen waves at 6 distinct wavevectors, on a superlattice that is at least 10 Å across.", "The LO–TO splitting is from Born charges and ε∞ found by perturbation theory in our DFT code with r²SCAN.", "The optical frequencies at Γ are without the shift of the longitudinal modes.", "The zone's boundary is listed only where a wave doubles the cell.", "A negative frequency is an imaginary one.", "Wavevectors q are in the reciprocal axes of the conventional cell. After ≡ comes the shortest equivalent one.", "The remaining notes are on the crystal's structure and ground state.", "In our tests on thirteen oxides of pentavalent V, the gap in r²SCAN was from 13% narrower than the measured one to 30% wider, and more often wider."], "caution": "Some of these results are doubtful; see the notes after them.", "structure": {"cell": {"a": 5.781, "b": 8.639, "c": 7.165}, "sites": [["Y", "4a", 0, 0, 0], ["V", "4c", 0, 0.3648, 0.25], ["O", "8f", 0, 0.2555, 0.0582], ["O", "8g", 0.2452, 0.9757, 0.25]], "relaxed_in": "r²SCAN", "starting_structure": "a calculated one from the Open Quantum Materials Database"}, "values": {"has_imaginary_modes": true, "most_imaginary_frequency_cm-1": -27, "most_imaginary_at": "q = (1/2, 1/2, 0)", "highest_frequency_cm-1": 989, "optical_frequencies_at_gamma_cm-1": [73, 76, 101, 123, 151, 153, 187, 190, 212, 217, 238, 255, 278, 296, 347, 353, 355, 358, 382, 384, 386, 392, 406, 407, 462, 703, 719, 758, 786, 847, 920, 922, 942], "highest_longitudinal_frequency_at_gamma_cm-1": 989, "frequencies_at_zone_boundary_cm-1": {"q = (1/2, 1/2, 0)": [-27, 55, 80, 96, 120, 140, 149, 150, 160, 193, 194, 219, 220, 226, 274, 278, 280, 305, 323, 327, 356, 372, 382, 399, 417, 426, 431, 472, 744, 756, 761, 855, 874, 909, 919, 954], "q = (1, 0, 0) ≡ (0, 1, 0)": [10, 32, 85, 88, 117, 127, 133, 154, 170, 186, 200, 209, 215, 227, 236, 252, 281, 286, 340, 351, 364, 373, 392, 403, 403, 405, 411, 518, 712, 731, 812, 840, 887, 890, 915, 974], "q = (1, 0, 1/2) ≡ (0, 1, 1/2)": [44, 44, 92, 92, 135, 135, 150, 150, 177, 177, 211, 211, 212, 212, 224, 224, 289, 289, 349, 349, 368, 368, 384, 384, 405, 405, 475, 475, 722, 722, 824, 824, 893, 893, 942, 942], "q = (0, 0, 1/2)": [66, 66, 73, 73, 103, 103, 109, 109, 198, 198, 210, 210, 219, 219, 238, 238, 344, 344, 364, 364, 372, 372, 388, 388, 396, 396, 451, 451, 711, 711, 772, 772, 920, 920, 952, 952], "q = (1/2, 1/2, 1/2)": [69, 69, 102, 102, 136, 136, 147, 147, 161, 161, 205, 205, 225, 225, 273, 273, 296, 296, 326, 326, 369, 369, 388, 388, 415, 415, 448, 448, 748, 748, 804, 804, 891, 891, 942, 942]}, "dispersion_cm-1": {"(ζ, 0, 0)": {"ζ = 0": [0, 0, 0, 73, 96, 101, 123, 151, 153, 187, 190, 212, 217, 255, 278, 296, 317, 347, 353, 357, 358, 382, 384, 386, 392, 406, 407, 462, 719, 758, 786, 847, 885, 920, 922, 942], "ζ = 1/2*": [64, 73, 77, 99, 126, 131, 133, 144, 172, 183, 198, 219, 221, 228, 272, 280, 281, 296, 324, 339, 355, 368, 383, 386, 417, 424, 432, 476, 739, 755, 776, 872, 872, 908, 908, 946], "ζ = 1": [10, 32, 85, 88, 117, 127, 133, 154, 170, 186, 200, 209, 215, 227, 236, 252, 281, 286, 340, 351, 364, 373, 392, 403, 403, 405, 411, 518, 712, 731, 812, 840, 887, 890, 915, 974]}, "(0, ζ, 0)": {"ζ = 0": [0, 0, 0, 73, 76, 101, 123, 151, 153, 187, 190, 212, 238, 255, 268, 293, 296, 347, 353, 355, 358, 382, 386, 392, 406, 407, 422, 462, 703, 719, 786, 823, 847, 922, 942, 989], "ζ = 1/2*": [28, 47, 72, 79, 93, 107, 133, 145, 166, 180, 191, 208, 238, 240, 254, 263, 288, 307, 350, 353, 374, 374, 388, 391, 406, 413, 418, 490, 708, 726, 804, 827, 866, 914, 918, 984], "ζ = 1": [10, 32, 85, 88, 117, 127, 133, 154, 170, 186, 200, 209, 215, 227, 236, 252, 281, 286, 340, 351, 364, 373, 392, 403, 403, 405, 411, 518, 712, 731, 812, 840, 887, 890, 915, 974]}, "(0, 0, ζ)": {"ζ = 0": [0, 0, 0, 73, 76, 109, 123, 151, 168, 187, 190, 212, 217, 238, 255, 278, 347, 348, 353, 355, 358, 382, 384, 386, 392, 407, 439, 462, 703, 719, 758, 786, 920, 922, 942, 960], "ζ = 1/4*": [38, 44, 68, 72, 80, 101, 121, 135, 174, 193, 199, 213, 223, 229, 250, 257, 344, 346, 360, 361, 361, 380, 385, 389, 391, 404, 442, 459, 705, 717, 762, 782, 920, 922, 945, 958], "ζ = 1/2": [66, 66, 73, 73, 103, 103, 109, 109, 198, 198, 210, 210, 219, 219, 238, 238, 344, 344, 364, 364, 372, 372, 388, 388, 396, 396, 451, 451, 711, 711, 772, 772, 920, 920, 952, 952]}}, "density_of_states": {"bin_width_cm-1": 50, "percent_of_modes": [2, 9, 11, 8, 11, 7, 6, 13, 8, 3, 0, 0, 0, 0, 5, 3, 3, 4, 6, 2], "percent_imaginary": "<0.1"}, "mean_frequency_cm-1": null, "zero_point_energy_meV_per_atom": null, "vibrational_entropy_J_per_K_mol_atoms": null, "isochoric_heat_capacity_J_per_K_mol_atoms": null}, "measured": ["Measured on YVO4 (I41/amd): highest zone-centre phonon 891 cm⁻¹ (powder, FT-Raman).", "Measured on YVO4 (I41/amd): highest zone-centre phonon 892 cm⁻¹ (Raman scattering)."], "ground_state": {"method": "r²SCAN", "program": "our DFT code", "energy_above_hull_meV_per_atom": 97, "magnetic_order": "none"}, "notes_on_the_results": {"notes": ["For the interpolation, each force constant, apart from the dipoles' part, which is summed by Ewald's method, is shared among its pair's periodic images, with weights that fall as the seventh power of their distance, and the shares are then adjusted to meet Born and Huang's conditions of rotational invariance and zero stress. That leaves the modes at the superlattice's own wavevectors as they were calculated.", "There are imaginary modes at 1 of the 6 wavevectors that were calculated. The lowest calculated mode is 27i cm⁻¹ at q = (1/2, 1/2, 0). It has 68% of its kinetic energy on Y and 24% on O. Y moves furthest. So the crystal would distort at 0 K, unless zero-point motion prevents it. Heat can make such a structure stable, which harmonic phonons can't show.", "The sums over the modes don't count as values, since they need every mode to be real. With every imaginary mode taken as a real one of the same size, the sums over the zone give a mean frequency of 384 cm⁻¹, a zero-point energy of 71.4 meV per atom, and at 298 K an entropy of 20.6 and a heat capacity of 18.5 J/(K·mol of atoms). The lowest gap in the spectrum runs from 518 to 703 cm⁻¹.", "The dispersion's lines are in the reciprocal axes of the conventional cell, and run from Γ up to the wave that doubles the primitive cell. A point with * is interpolated, which is least sure for the lowest branches, and can make a real mode imaginary, or an imaginary one real. At ζ = 0 the longitudinal modes have their shift for that direction.", "The remaining notes are on the crystal's structure and ground state.", "The crystal lies 97 meV per atom above another structure of this formula, a measured one (COD 9009764) in space group I4_1/amd."]}, "run_times": {"this_property": ["Our DFT code, r²SCAN single point, 55 runs: from 12 s (12 atoms, 64 k-points) to 45 s (24 atoms, 32 k-points) on 4 vCPUs (Intel Xeon), summing to 28 min.", "Our DFT code, r²SCAN DFPT permittivity and Born charges with their ground state (12 atoms, 48 k-points, further k-points of its own for the field's response): 10 s on 16 vCPUs (AMD EPYC).", "phonopy, phonon spectrum and thermal properties from given force constants (12 atoms): 3 s on 4 vCPUs (AMD EPYC).", "phonopy, phonon spectrum and thermal properties from given force constants (12 atoms): 15 s on 1 vCPU (Intel Xeon).", "phonopy, phonon density of states from given force constants (12 atoms): 4 s on 1 vCPU (Intel Xeon).", "phonopy, phonon dispersion from given force constants (12 atoms): 1 s on 1 vCPU (Intel Xeon).", "Together these used 2.0 vCPU-hours."]}}